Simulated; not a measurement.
{"material": "amorphous SiO₂/largely crystalline HfO₂ with an oxide layer of 75% Ce and 25% Sc", "family": "dipole layers between amorphous silica and largely crystalline hafnia", "design": {"dopant": "Ce", "codopant": "Sc", "share": 25}, "added_cations_1e14_per_cm2": {"Ce": 5.44, "Sc": 1.81}, "method": "Learned potentials made this structure. NEP89 quenched the two films, and PET-MAD relaxed them, and then, with every mass set to 25 u, melted the middle of the stack at 5000 K, held it at 3200 K for 4.5 ps, cooled it to 1400 K in 9 ps and then to 100 K, and relaxed it. r²SCAN at 500 eV (PAW, Γ point, dipole correction) then relaxed it for up to 12 steps, towards 0.12 eV/Å. Atoms tagged 0 stayed where the potentials put them, and those tagged 2 moved as one body. The undoped stacks' and crystalline oxides' values were calculated beforehand in the DFT code, with the same PAW files. A threshold shift is the vacuum step of a blank, which is the same stack with a layer of HfO₂, less this stack's.", "check_against_measurements": "This method missed its check: for six elements, differences between mean shifts were 0.32 V off, where 0.25 was allowed and predicting no change gives 0.44. That supports a large change's direction, and not its size. The other quantities are unchecked. No measured shift was compared for Ce. Measured with Sc alone, in other stacks: −0.05 V for a whole film of its oxide, with fixed charge taken out (Adachi et al., ECS Transactions 11(4), 157, 2007).", "limits": "There is no silicon channel, gate metal or fixed charge, and the layer was put at the interface by hand. The potentials have no explicit long-range electrostatics. PET-MAD's energies favour large dipoles more than r²SCAN's do, so it probably exaggerates differences between layers. The slab's free faces can set its gap. The melt's height is fixed by an assumed volume for each oxide, which the added thickness mostly repeats.", "note": "This is one small glass. Its step scatters from glass to glass by 0.6 to 1.2 V, depending on the layer, so only the mean of many is a prediction. A state's shares are as the DFT code divides it among the atoms, and another division would give other shares.", "zero_of_the_shifts": "The blank only adds HfO₂ to HfO₂, which should shift nothing, yet its vacuum step lies 0.26 ± 0.05 V from that of the stack with no layer, for an unknown cause. So the zero of these shifts is unsure by about that much, and those from the blank were mostly more negative than the measured ones.", "threshold_shift_of_all_cells_V": {"mean": -0.376, "standard_error": 0.057, "cells": 125, "mean_from_the_stack_with_no_layer": -0.111}, "r2SCAN": {"vacuum_step_hafnia_less_silica_eV": -0.677, "slab_gap_eV": 1.071, "highest_filled_state_shares": {"O": 0.95, "Si": 0.0, "Hf": 0.05, "Ce": 0.0, "Sc": 0.0}, "lowest_empty_state_shares": {"O": 0.04, "Si": 0.0, "Hf": 0.0, "Ce": 0.96, "Sc": 0.0}, "threshold_shift_V": -0.916, "largest_force_left_eV_per_angstrom": 0.962, "dopants": {"Ce": {"effective_coordination_number": 5.44, "oxygen_bond_angstrom": 2.251, "share_of_its_oxygens_on_Si": 0.39, "share_of_its_oxygens_on_Hf": 0.64}, "Sc": {"effective_coordination_number": 5.8, "oxygen_bond_angstrom": 2.131, "share_of_its_oxygens_on_Si": 0.3, "share_of_its_oxygens_on_Hf": 0.7}}, "Si_O_Si_bridges": 41, "oxygens_on_one_Si": 14, "O_O_bonds": 0}, "structure_from_the_learned_potentials": {"cell_angstrom": [10.5, 10.5, 29.0], "elements": "O O O Si O O Si O O Si Si Si O O Si Si O Si O Si O Si Si Si O O Si O Si O O O Si Si O O Si O O Si O O Si O O O O O O O O O O Si O Si Si O O Si O O O O O O O O Si O O O O O O O Hf Hf Hf Hf Hf Hf O Hf O Hf O O O O Hf O Hf O O O Hf O O Hf O O O O O O Hf Hf O O O O Hf Hf O O O O O O O O O O Hf O O O O O Hf Hf Hf Hf O Hf O Hf O O O O O Hf O Ce O O O Ce Ce O O O O Ce O Sc O Sc Ce Ce O O O O O", "tags": "10010000100000111011110111110010001010000100001011110011000110000111010121122221211111121222112222112211111121212121211121222121221122221212122111111111111111111111111", "positions_angstrom": [[4.368, 4.117, 17.959], [1.394, 6.51, 7.416], [8.62, 4.161, 5.158], [0.692, 6.344, 10.843], [8.257, 10.079, 8.698], [5.277, 7.773, 5.63], [3.845, 8.242, 6.198], [9.301, 0.424, 6.597], [4.819, 8.4, 10.094], [4.896, 7.31, 8.909], [1.675, 0.043, 8.784], [8.517, 4.153, 8.286], [9.757, 8.275, 7.33], [2.667, 0.768, 7.747], [8.258, 9.932, 10.32], [7.239, 2.26, 11.12], [3.118, 1.26, 12.276], [6.628, 7.547, 6.484], [4.47, 5.987, 9.761], [3.583, 1.007, 10.76], [3.857, 2.217, 9.744], [2.687, 0.503, 16.116], [4.367, 3.67, 6.201], [5.515, 9.316, 11.21], [9.592, 9.245, 10.894], [10.08, 5.38, 11.522], [8.569, 4.894, 11.176], [0.927, 7.634, 11.816], [2.022, 5.938, 6.033], [6.277, 7.185, 8.051], [7.095, 8.996, 10.973], [3.202, 4.806, 6.067], [3.911, 0.792, 6.736], [8.727, 9.536, 7.248], [6.417, 2.577, 9.73], [3.847, 7.892, 7.802], [10.234, 8.675, 12.275], [3.892, 2.138, 5.778], [4.679, 3.568, 7.79], [0.535, 7.675, 8.136], [0.061, 2.708, 6.327], [6.702, 8.454, 15.05], [7.195, 4.681, 5.829], [7.486, 8.92, 6.416], [1.434, 8.998, 8.38], [0.747, 5.16, 5.316], [0.047, 4.72, 14.978], [3.81, 9.864, 5.956], [0.058, 6.962, 9.496], [5.056, 0.302, 10.787], [5.194, 9.093, 12.771], [8.19, 7.019, 18.66], [7.202, 4.192, 7.367], [10.064, 4.243, 5.978], [7.494, 5.741, 12.001], [3.626, 5.674, 11.159], [5.148, 2.332, 8.719], [7.341, 6.294, 5.768], [0.371, 0.977, 8.583], [6.862, 2.223, 14.139], [2.368, 0.041, 10.237], [2.702, 7.331, 5.444], [9.688, 4.899, 7.429], [8.979, 2.593, 8.403], [5.714, 4.137, 5.351], [4.113, 4.272, 11.795], [3.644, 6.771, 12.387], [8.292, 5.033, 9.591], [9.943, 1.676, 7.451], [2.07, 5.568, 10.644], [5.21, 1.019, 7.732], [0.558, 9.865, 12.96], [10.102, 1.049, 23.842], [2.007, 1.924, 16.364], [10.285, 7.433, 19.924], [1.353, 3.442, 21.826], [3.106, 4.859, 22.307], [1.353, 2.197, 23.413], [8.359, 7.441, 23.417], [3.506, 6.324, 14.444], [6.605, 4.86, 22.306], [10.196, 6.03, 18.474], [3.067, 9.805, 20.156], [8.485, 8.668, 19.788], [10.064, 4.608, 20.133], [1.953, 8.208, 16.576], [3.162, 6.479, 16.474], [8.364, 8.691, 21.834], [8.988, 4.537, 17.725], [1.355, 5.97, 22.026], [10.106, 10.106, 22.32], [1.357, 8.691, 21.833], [1.61, 3.589, 19.702], [10.113, 9.982, 20.199], [10.109, 8.738, 23.796], [3.104, 8.74, 23.79], [8.354, 2.194, 23.412], [3.103, 3.492, 23.782], [2.762, 4.478, 14.356], [8.279, 3.549, 19.474], [10.104, 3.49, 23.787], [4.854, 0.721, 22.023], [0.851, 9.549, 17.96], [4.928, 7.832, 18.598], [6.63, 9.562, 20.055], [5.91, 9.957, 17.104], [4.841, 3.106, 19.556], [3.905, 6.044, 18.288], [4.856, 5.974, 22.018], [3.32, 10.036, 17.29], [6.602, 3.491, 23.777], [3.174, 4.991, 20.101], [3.103, 10.108, 22.316], [10.085, 6.571, 14.876], [3.109, 6.297, 23.835], [6.568, 4.313, 20.161], [8.357, 0.718, 22.027], [8.088, 6.298, 15.336], [5.444, 5.806, 14.422], [9.385, 1.518, 16.706], [3.104, 1.051, 23.838], [8.431, 9.711, 18.026], [1.352, 0.719, 22.028], [4.852, 3.448, 21.823], [6.604, 10.109, 22.315], [3.057, 2.314, 19.857], [6.606, 6.298, 23.834], [8.435, 1.579, 19.334], [8.36, 3.442, 21.825], [8.357, 5.971, 22.023], [10.039, 0.57, 18.325], [4.737, 9.797, 19.017], [4.853, 2.197, 23.407], [4.858, 7.444, 23.413], [10.105, 6.296, 23.839], [10.106, 4.857, 22.311], [5.433, 1.241, 19.02], [1.356, 7.442, 23.418], [3.78, 8.449, 14.919], [6.607, 8.74, 23.787], [2.183, 7.364, 18.57], [4.856, 8.696, 21.831], [6.602, 1.051, 23.836], [1.364, 8.741, 19.743], [0.477, 2.282, 18.69], [6.877, 7.874, 17.144], [1.504, 7.402, 14.572], [0.064, 7.183, 16.739], [1.613, 9.938, 15.441], [0.209, 3.207, 16.457], [6.817, 4.437, 16.17], [8.007, 3.216, 14.675], [9.271, 7.826, 13.29], [5.858, 6.005, 17.215], [5.54, 2.93, 14.874], [2.554, 9.381, 13.401], [6.91, 0.702, 14.604], [7.122, 1.006, 17.851], [6.376, 2.279, 12.526], [5.434, 9.98, 15.037], [3.836, 2.995, 13.499], [6.869, 7.144, 13.441], [1.224, 4.742, 18.007], [8.42, 3.314, 11.433], [3.744, 0.682, 14.848], [6.918, 3.03, 17.828], [8.024, 0.875, 10.957]]}, "structure_after_r2SCAN": {"cell_angstrom": [10.5, 10.5, 29.0], "elements": "O O O Si O O Si O O Si Si Si O O Si Si O Si O Si O Si Si Si O O Si O Si O O O Si Si O O Si O O Si O O Si O O O O O O O O O O Si O Si Si O O Si O O O O O O O O Si O O O O O O O Hf Hf Hf Hf Hf Hf O Hf O Hf O O O O Hf O Hf O O O Hf O O Hf O O O O O O Hf Hf O O O O Hf Hf O O O O O O O O O O Hf O O O O O Hf Hf Hf Hf O Hf O Hf O O O O O Hf O Ce O O O Ce Ce O O O O Ce O Sc O Sc Ce Ce O O O O O", "tags": "10010000100000111011110111110010001010000100001011110011000110000111010121122221211111121222112222112211111121212121211121222121221122221212122111111111111111111111111", "positions_angstrom": [[4.983, 4.605, 17.801], [1.394, 6.51, 7.416], [8.62, 4.161, 5.158], [0.665, 6.357, 10.826], [8.257, 10.079, 8.698], [5.277, 7.773, 5.63], [3.845, 8.242, 6.198], [9.301, 0.424, 6.597], [4.926, 8.508, 9.97], [4.896, 7.31, 8.909], [1.675, 0.043, 8.784], [8.517, 4.153, 8.286], [9.757, 8.275, 7.33], [2.667, 0.768, 7.747], [8.34, 10.091, 10.306], [7.205, 2.312, 11.244], [2.974, 1.496, 12.195], [6.628, 7.547, 6.484], [4.457, 6.032, 9.792], [3.519, 1.113, 10.748], [3.821, 2.255, 9.689], [2.885, 0.901, 15.736], [4.367, 3.67, 6.201], [5.558, 9.367, 11.144], [9.701, 9.4, 10.803], [10.049, 5.414, 11.519], [8.49, 5.063, 11.185], [0.961, 7.676, 11.738], [2.022, 5.938, 6.033], [6.277, 7.185, 8.051], [7.168, 9.21, 11.007], [3.202, 4.806, 6.067], [3.911, 0.792, 6.736], [8.727, 9.536, 7.248], [6.353, 2.547, 9.832], [3.847, 7.892, 7.802], [10.423, 8.866, 12.15], [3.892, 2.138, 5.778], [4.679, 3.568, 7.79], [0.535, 7.675, 8.136], [0.061, 2.708, 6.327], [6.867, 8.981, 15.043], [7.195, 4.681, 5.829], [7.486, 8.92, 6.416], [1.434, 8.998, 8.38], [0.747, 5.16, 5.316], [0.173, 5.122, 14.787], [3.81, 9.864, 5.956], [0.024, 6.96, 9.477], [4.952, 0.346, 10.93], [5.252, 8.933, 12.647], [8.763, 7.463, 18.669], [7.202, 4.192, 7.367], [10.064, 4.243, 5.978], [7.534, 6.126, 11.902], [3.587, 5.71, 11.165], [5.148, 2.332, 8.719], [7.341, 6.294, 5.768], [0.371, 0.977, 8.583], [6.779, 2.548, 14.323], [2.377, 0.061, 10.232], [2.702, 7.331, 5.444], [9.688, 4.899, 7.429], [8.979, 2.593, 8.403], [5.714, 4.137, 5.351], [4.048, 4.32, 11.846], [3.607, 6.868, 12.317], [8.274, 5.035, 9.583], [9.943, 1.676, 7.451], [2.041, 5.57, 10.624], [5.21, 1.019, 7.732], [0.824, 10.038, 12.748], [10.74, 1.579, 23.747], [2.368, 2.426, 15.703], [10.874, 7.971, 19.92], [1.991, 3.972, 21.731], [3.744, 5.389, 22.212], [1.991, 2.727, 23.318], [8.997, 7.971, 23.322], [3.696, 6.619, 14.376], [7.243, 5.39, 22.211], [10.868, 6.536, 18.492], [3.634, 10.359, 20.08], [9.147, 9.138, 19.718], [10.708, 5.09, 20.056], [2.261, 8.62, 16.429], [3.499, 6.927, 16.398], [9.002, 9.221, 21.739], [9.644, 5.014, 17.709], [1.993, 6.5, 21.931], [10.744, 10.636, 22.225], [1.995, 9.221, 21.738], [2.225, 4.016, 19.618], [10.737, 10.521, 20.074], [10.747, 9.268, 23.701], [3.742, 9.27, 23.695], [8.992, 2.724, 23.317], [3.741, 4.022, 23.687], [2.838, 4.865, 14.473], [8.878, 4.039, 19.38], [10.742, 4.02, 23.692], [5.492, 1.251, 21.928], [1.39, 10.051, 17.821], [5.208, 8.184, 18.88], [7.354, 10.074, 20.109], [6.332, 10.131, 17.413], [5.521, 3.551, 19.42], [4.293, 6.528, 18.227], [5.494, 6.504, 21.924], [3.734, 10.601, 16.863], [7.24, 4.021, 23.682], [3.725, 5.487, 19.989], [3.741, 10.638, 22.221], [10.336, 6.971, 14.804], [3.747, 6.827, 23.74], [7.184, 4.816, 20.054], [8.995, 1.248, 21.932], [8.34, 6.807, 15.322], [5.664, 6.252, 14.393], [9.932, 2.045, 16.548], [3.742, 1.581, 23.743], [8.965, 10.153, 17.91], [1.99, 1.249, 21.934], [5.49, 3.978, 21.728], [7.242, 10.639, 22.22], [3.72, 2.823, 19.74], [7.244, 6.828, 23.739], [8.985, 2.081, 19.128], [8.998, 3.972, 21.73], [8.995, 6.501, 21.928], [10.536, 1.075, 18.168], [5.5, 10.089, 19.356], [5.491, 2.727, 23.312], [5.496, 7.974, 23.318], [10.743, 6.826, 23.744], [10.744, 5.387, 22.216], [6.023, 1.65, 18.957], [1.994, 7.972, 23.323], [3.938, 8.804, 14.876], [7.245, 9.27, 23.692], [2.453, 7.758, 18.448], [5.494, 9.226, 21.736], [7.24, 1.581, 23.741], [1.954, 9.309, 19.638], [1.154, 2.692, 18.508], [7.599, 8.272, 17.011], [1.747, 7.738, 14.467], [0.38, 7.61, 16.652], [1.774, 10.319, 15.224], [0.654, 3.802, 16.395], [6.755, 4.856, 16.158], [7.892, 3.662, 14.649], [9.444, 8.172, 13.259], [6.188, 6.685, 17.118], [5.42, 3.382, 14.79], [2.824, 9.623, 13.232], [6.869, 1.347, 15.468], [7.552, 1.452, 17.616], [6.471, 2.081, 12.73], [5.44, 10.299, 15.566], [3.598, 3.148, 13.609], [7.078, 7.572, 13.426], [1.854, 5.2, 17.924], [8.18, 3.537, 11.59], [3.993, 0.906, 14.476], [7.385, 3.519, 17.77], [8.169, 1.055, 10.928]]}, "run_times": ["melt and quench of 2 cells with the learned potential PET-MAD, 64 runs (167 atoms): 2,553 to 7,236 s each on 4 vCPUs (AMD EPYC, Intel Xeon).", "r²SCAN relaxation, 128 runs (167 atoms): 514 to 8,829 s each on 16 vCPUs (AMD EPYC, Intel Xeon).", "HSE06 single point, 4 runs (167 atoms): 463 to 1,348 s each on 16 vCPUs (AMD EPYC, Intel Xeon)."]}